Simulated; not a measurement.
{"series": "Capture at the levels of Zn_Si in β-Si₃N₄", "what_changes": "the charge", "about": "These values are gathered from the members' own records, and the series may have further members that aren't given here. A pair of members is compared in the methods that have both. The methods disagree on it if two put it in opposite orders, each by more than any stated margin, and it's otherwise too close to tell if one is within that margin. Signs are counted likewise. A percentage is null where the mean size is within the margin. Agreement between methods doesn't show that they're right.", "quantities": [{"quantity": "the level above the valence band, in eV", "methods_and_checks": ["DFT, in supercells of 120 to 224 sites, with the screened hybrid HSE06, r²SCAN with 1/ε∞ of exact exchange (DD-r²SCAN), the middle-range hybrid HISS and plain r²SCAN. Each has its own band edges and its own curves, along the line between the two charges' minima. A small v is a vacancy. HSE06's levels passed their lab check, missing 55 measured ones, mostly in Si, Ge and GaN, by 0.13 eV on average (10% of the gap), while HISS's and r²SCAN's failed it. HSE06's differences within a host missed by 0.14 eV, nearly their own mean size, its only three in oxides were about 0.4 eV too shallow, and no gate oxide or silicon nitride was checked."], "members": [{"member": "(+1/0)", "note": "Its own record has further notes. It's outside the gap in r²SCAN.", "HSE06": 0.04, "DD-r²SCAN": 0.25, "HISS": 0.32, "r²SCAN": -0.79}, {"member": "(0/-1)", "HSE06": 0.65, "DD-r²SCAN": 1.22, "HISS": 1.09, "r²SCAN": 0.34}, {"member": "(-1/-2)", "HSE06": 1.48, "DD-r²SCAN": 2.08, "HISS": 1.97}]}, {"quantity": "the mean of the two charges' relaxation energies, in eV"}, {"quantity": "the classical barrier to capturing a hole, in eV, where the level is in the gap and the curves give one under 2.5", "methods_and_checks": ["DFT, in supercells of 120 to 224 sites, with the screened hybrid HSE06, r²SCAN with 1/ε∞ of exact exchange (DD-r²SCAN), the middle-range hybrid HISS and plain r²SCAN. Each has its own band edges and its own curves, along the line between the two charges' minima. A small v is a vacancy. These missed their lab check: half of 16 in HSE06 were 0.12 to 2.3 eV where the measured activation energy is under 0.09, so a high one doesn't show that the real capture is slow."], "members": [{"member": "(+1/0)", "note": "Its own record has further notes. HSE06's, DD-r²SCAN's and HISS's rest on an extended curve."}, {"member": "(0/-1)", "note": "HSE06's, DD-r²SCAN's, HISS's and r²SCAN's rest on an extended curve.", "HSE06": 0.0, "HISS": 0.04, "r²SCAN": 0.0}, {"member": "(-1/-2)", "note": "HSE06's, DD-r²SCAN's, HISS's and r²SCAN's rest on an extended curve."}]}]}